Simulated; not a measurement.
{"formula": "CrTi6O12", "space_group": "P-1", "property": "band gap", "method": {"name": "HSE06, without phonons or spin–orbit coupling", "program": "dft", "known_error": "In our tests on 44 magnetic insulators of 3d metals, HSE06 missed the measured gap, mostly an edge of absorption, by 0.7 eV on average, and was usually too wide."}, "notes": ["The least direct gap is taken within one spin.", "HSE06's band edges were sought on its k-mesh, at points where the ground state's bands lie at or near their edges, and where its own levels pointed to a narrower gap. So a place that symmetry doesn't fix is usually taken from those bands, and is only rough.", "HSE06 can hold up moments and open a false gap in a compound that is really a metal, as many with one d electron or a mixed valence are.", "Coordinates of k are in the reciprocal axes of the conventional cell.", "The remaining notes are on the crystal's structure and ground state.", "r²SCAN+U can choose the wrong magnetic order, or give one to a crystal that really has none.", "With a U, an order of the d orbitals can distort a crystal far more than it really does."], "structure": {"cell": {"a": 5.836, "b": 5.886, "c": 11.752, "alpha": 100.12, "beta": 99.38, "gamma": 100.09}, "sites": [["Cr", "1a", 0, 0, 0], ["Cr", "1b", 0, 0, 0.5], ["Ti", "2i", 0.1309, 0.3077, 0.3034], ["Ti", "2i", 0.1467, 0.3197, 0.8015], ["Ti", "2i", 0.3024, 0.614, 0.0695], ["Ti", "2i", 0.3044, 0.6122, 0.5599], ["Ti", "2i", 0.3827, 0.8596, 0.3506], ["Ti", "2i", 0.4004, 0.854, 0.8341], ["O", "2i", 0.0422, 0.9181, 0.3334], ["O", "2i", 0.0825, 0.8776, 0.8479], ["O", "2i", 0.0841, 0.3217, 0.4706], ["O", "2i", 0.0919, 0.3153, 0.9602], ["O", "2i", 0.173, 0.5803, 0.2154], ["O", "2i", 0.1901, 0.5595, 0.7039], ["O", "2i", 0.3158, 0.9319, 0.5358], ["O", "2i", 0.3195, 0.9572, 0.0645], ["O", "2i", 0.4101, 0.1764, 0.7837], ["O", "2i", 0.4291, 0.1807, 0.2971], ["O", "2i", 0.4319, 0.5909, 0.9074], ["O", "2i", 0.439, 0.5794, 0.4154]], "relaxed_in": "r²SCAN+U (U = 1 eV on Cr and 1.4 eV on Ti)", "starting_structure": "a calculated one from the Alexandria database"}, "values": {"band_gap_eV": 1.28, "gap_type": "indirect", "valence_top_at": "near k = (0.38, 0.44, −0.53)", "conduction_bottom_at": "Γ", "least_direct_gap_eV": 1.33, "least_direct_gap_at": "near k = (0.19, 0.17, −0.25)", "sizes_of_the_largest_moments_within_atomic_spheres_μB": {"Cr": 2.46, "Ti": 0.7}}, "ground_state": {"method": "r²SCAN+U", "program": "dft", "energy_above_hull_meV_per_atom": 18, "band_gap_eV": 0.53, "magnetic_order": "ferromagnetic"}, "notes_on_the_results": {"notes": ["Both edges belong to the majority spin.", "The remaining notes are on the crystal's structure and ground state.", "The crystal's relaxation began in space group R-3 with 19 atoms in the primitive cell, and didn't keep that symmetry."]}, "run_times": {"this_property": ["HSE06 single point with band energies (38 atoms, 24 k-points, bands at 6 k-points, spin-polarised): 4.0 min on 16 vCPUs (AMD EPYC)."]}}